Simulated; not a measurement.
{"material": "amorphous Si₇₂Y₂₈ oxynitride with 60% N", "nominal_atomic_percent": {"N": 35.32, "O": 23.54, "Si": 29.62, "Y": 11.52}, "how_its_cells_were_made": "The learned potential PET-MAD-S 1.6 cooled 6 melts of about 101 atoms (starting temperature 3700 to 4100 K) at 81 to 91 K/ps, with its pressure corrected to DFT's, to 45% of their starting temperature, and then to 300 K in a few ps. VASP, in r²SCAN+rVV10 without spin, then relaxed each glass's atoms and volume at 0 K. Springs kept the hot anions from pairing. So fast a quench leaves more disorder than a real glass has, and the composition may really crystallise or unmix.", "cells": 6, "density": {"method": "The volume that VASP's r²SCAN+rVV10 gave after the learned potential's quench.", "known_error": "It was 4% from the measured density (root mean square) in 45 oxide glasses and dense films.", "g_per_cm3": 3.59}, "thermal_conductivity": {"method": "Calculated by the harmonic theory of Allen and Feldman, in r²SCAN+rVV10 without spin, by our plane-wave PAW DFT code. That relaxed each cell's atoms again at its volume, to 0.003 eV/Å, and found its force constants by perturbation theory, at 500 eV and Γ. They were interpolated to 4×4×4 wavevectors, with the long-ranged forces of the Born charges. A mode's diffusivity sums its couplings to the others by the heat flux, and we gave that sum's delta function a Gaussian's standard deviation of 1.4 to 1.6 meV, which is four spacings of the lower half of the modes. The modes have Bose–Einstein statistics, and the structure is frozen at every temperature. Anharmonicity, the long free paths of sound waves, any electrons' heat and a film's interfaces are left out.", "known_error": "It usually reads low, and it failed its check on films. For about 55 bulk oxide glasses at room temperature, it gave a median 0.8 of the measured value, and 0.65 to 1.1 for eight in ten. About a quarter of those were measured as diffusivities, which we multiplied by our own heat capacities. For 19 oxide and nitride films the median was 0.8 too, but that range was 0.5 to 1.6, and it predicted the changes between one laboratory's films no better than assuming none. In–Zn and In–Ga–Zn oxides read 0.45 to 0.75, and no oxide of Hf or Zr could be checked. Other temperatures are nearly unchecked, and the cold values can be much lower still, as Si₃N₄'s was at 100 K.", "numerical_tests": "In tests on three to fourteen oxide cells each, other k-points, a higher cutoff or HSE06 moved the value at 300 K by under 2%. Twice the atoms moved Al₂O₃'s by 2%, and SiO₂'s by −1 ± 8%. VASP's force constants, with our own sum, agreed within 3% in two cells.", "at_300_k_w_per_m_k": 0.899, "its_standard_error_over_the_cells": 0.02, "by_cell_at_300_k_w_per_m_k": {"1": 0.813, "2": 0.869, "3": 0.96, "4": 0.963, "5": 0.903, "6": 0.888}, "thermal_diffusivity_at_300_k_mm2_per_s": 0.441, "by_temperature_w_per_m_k": {"100 K": 0.392, "150 K": 0.579, "200 K": 0.718, "250 K": 0.822, "300 K": 0.899, "400 K": 1.0, "500 K": 1.07, "600 K": 1.11}}, "minimum_thermal_conductivity": {"method": "Cahill and Pohl's formula, for comparison, with the speeds of sound from Voigt's averages of VASP's r²SCAN+rVV10 elastic constants. For those a learned potential proposed how the ions follow a strain.", "known_error": "For about 75 oxides and nitrides, the value at 300 K was a median 1.0 times the measured one, and 0.7 to 1.6 for eight in ten. Such cells' Young's moduli average about a fifth under the measured ones, so the speeds are probably a tenth low.", "longitudinal_and_transverse_speeds_km_per_s": [7.26, 4.02], "at_300_k_w_per_m_k": 1.3, "at_high_temperature_w_per_m_k": 1.6}, "thermodynamics": {"method": "Our harmonic sums over the same r²SCAN+rVV10 modes of our DFT code, at constant volume.", "known_error": "They weren't checked against measurements. They leave out anharmonicity, expansion, the glass transition and the configurational entropy.", "heat_capacity_j_per_g_k": {"100 K": 0.191, "150 K": 0.31, "200 K": 0.412, "250 K": 0.497, "300 K": 0.568, "400 K": 0.671, "500 K": 0.738, "600 K": 0.782}, "vibrational_entropy_at_300_k_j_per_k_and_mole_of_atoms": 14.1, "zero_point_energy_mev_per_atom": 96.5}, "vibrations": {"method": "Our sums over the same harmonic r²SCAN+rVV10 modes and Allen–Feldman diffusivities of our DFT code, with the cells pooled. A participation ratio is 1 where all atoms share a mode's energy equally.", "known_error": "They weren't checked against measurements. In four cells of various glasses, VASP's wavenumbers agreed within about 5 cm⁻¹ (root mean square). So small a cell describes the lowest band poorly, and overstates a localised mode's participation ratio.", "columns": ["per cent of the modes", "their mean diffusivity in mm²/s", "per cent of the conductivity at 300 K", "their mean participation ratio at Γ", "per cent of the infrared intensity at Γ, by the Born charges of every cell"], "by_wavenumber_per_cm": {"0 to 100": [4.4, 0.832, 13.1, 0.13, 0.6], "100 to 200": [12.8, 0.554, 24.7, 0.27, 3.0], "200 to 300": [12.8, 0.481, 20.1, 0.44, 3.7], "300 to 400": [12.8, 0.445, 16.6, 0.46, 4.9], "400 to 500": [11.9, 0.389, 11.7, 0.43, 9.7], "500 to 600": [8.7, 0.327, 6.1, 0.38, 7.4], "600 to 700": [6.7, 0.211, 2.4, 0.28, 5.5], "700 to 800": [6.9, 0.181, 1.7, 0.23, 12.7], "800 to 900": [7.2, 0.197, 1.5, 0.19, 18.7], "900 to 1000": [6.8, 0.217, 1.2, 0.17, 17.6], "1000 to 1100": [5.5, 0.205, 0.7, 0.13, 10.4], "1100 to 1200": [2.9, 0.16, 0.2, 0.06, 5.3], "1200 to 1300": [0.4, 0.048, 0.0, 0.03, 0.5]}}, "dielectric_response": {"method": "Perturbation theory in r²SCAN+rVV10 by our DFT code, on a shifted 2×2×2 mesh, with the ions' part from the harmonic modes at Γ. One soft mode can dominate that part in a cell, so these are medians over every cell.", "known_error": "These weren't themselves checked against measurements. In 356 oxide cells both constants were a median 2% above those of a method in VASP, whose static constant erred by about 25% against measured oxides. That one was 1.6 to 1.8 times too high for five of nine films with much La or Zr, and only 0.4 to 0.6 of the four highest measured constants, those of Nb₂O₅, SrTa₂O₆, LaLuO₃ and a bismuth borate.", "electronic_dielectric_constant": 3.81, "static_dielectric_constant": 11.0, "mean_born_charges_e": {"N": -2.47, "O": -2.11, "Si": 3.18, "Y": 3.68}}, "run_times": ["r²SCAN+rVV10 relaxation, perturbation theory with a field and Allen–Feldman sums in our DFT code, 6 runs (97 to 102 atoms): 384 to 496 s each on 16 vCPUs (AMD EPYC)."]}